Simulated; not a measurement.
{"formula": "Tl6SeI4", "space_group": "P4/mnc", "property": "orbital make-up of the electronic states", "method": {"name": "r²SCAN+rVV10, with Löwdin's projections of the states", "program": "our DFT code", "known_error": "In our tests on 61 crystals, our DFT code and VASP agreed within 0.05 eV on a centre and 1 point on a share nine times in ten, but another choice of orbitals often changes a share by 10 to 60% of itself, and typically moves a centre by 0.1 eV, or by 0.3 for an early metal's d and 0.7 for a metal's p."}, "notes": ["Our DFT code projects the states on free atoms' orbitals, made orthogonal by Löwdin's method, and our own script averages over energy, so counts and shares are approximate.", "A shell's centre is the mean energy of the middle 80% of its filled states, over all its element's atoms, and its marks are the means around their 10% and 90% points. Its count includes its share of the bonds, so a formally empty shell has one too.", "Energies are from the valence-band top, and states are counted down to −17 eV. A shell may have gaps between its marks, so its centre is a mean and needn't be a level. Weight in a distant band can pull a mark far out, and the centre too.", "The shares of the highest filled and the lowest empty state are means over any states that are degenerate with them. Those within 0.3 eV can differ, since a flatter band nearby can outweigh that state.", "The rest of the states lies in shells that aren't named, such as most elements' outer s, or in no orbital, as between the atoms.", "These states are calculated without spin–orbit coupling, which would split I 5p, Se 4p and Tl 6p.", "The remaining notes are on the crystal's structure and ground state.", "Without spin–orbit coupling, the gap in r²SCAN+rVV10 of a halide of Tl or Pb is typically about 10% too narrow.", "With spin–orbit coupling a gap in r²SCAN+rVV10 is usually too narrow, so it needn't be nearer the real one than the gap without."], "caution": "The crystal's structure or ground state is in some doubt; see the notes after the results.", "values": {"filled_shells": {"Tl 6s": {"electrons_per_atom": 1.9, "centre_eV": -4.52, "lower_mark_eV": -5.8, "upper_mark_eV": -1.0}, "Tl 6p": {"electrons_per_atom": 1.0, "centre_eV": null, "lower_mark_eV": null, "upper_mark_eV": -0.8}, "Se 4p": {"electrons_per_atom": 4.5, "centre_eV": -1.51, "lower_mark_eV": -5.4, "upper_mark_eV": -0.6}, "I 5p": {"electrons_per_atom": 5.2, "centre_eV": -2.03, "lower_mark_eV": -4.0, "upper_mark_eV": -1.0}}, "shares_within_0.3_eV_of_the_valence_band_top_percent": {"Se 4p": 34, "Tl 6s": 30, "I 5p": 23, "Tl 6p": 12, "the rest": 1}, "shares_within_0.3_eV_of_the_conduction_band_bottom_percent": {"Tl 6p": 78, "Tl 6s": 4, "I 5p": 2, "Se 4p": 2, "the rest": 14}, "shares_of_the_highest_filled_state_percent": {"Tl 6s": 34, "Se 4p": 31, "I 5p": 27, "Tl 6p": 8, "the rest": 1}, "shares_of_the_lowest_empty_state_percent": {"Tl 6p": 81, "Tl 6s": 4, "the rest": 15}}, "structure": {"cell": {"a": 9.126, "c": 9.696}, "sites": [["Tl", "4e", 0, 0, 0.3064], ["Tl", "8h", 0.1106, 0.3181, 0], ["Se", "2a", 0, 0, 0], ["I", "8g", 0.1632, 0.6632, 0.25]], "relaxed_in": "r²SCAN+rVV10", "starting_structure": "a measured one from the Crystallography Open Database"}, "ground_state": {"method": "r²SCAN+rVV10", "program": "our DFT code", "energy_above_hull_meV_per_atom": 0, "magnetic_order": "none"}, "notes_on_the_results": {"notes": ["Part of Tl 6p lies far down, among the s bands, which pull its lower mark down to −12.4 eV, and can pull its centre too, which comes out at −3.75 eV, so neither is given as a value.", "The remaining notes are on the crystal's structure and ground state.", "The ground state's band edges weren't searched for again with spin–orbit coupling, so its gap with that may be too wide."]}, "run_times": {"this_property": ["Our DFT code, r²SCAN+rVV10 single point with density of states (22 atoms, 3×3×3 k-mesh, 6×6×6 k-mesh for the density of states): 45 s on 16 vCPUs (AMD EPYC)."]}}